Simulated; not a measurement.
{"formula": "W2Mn3Fe", "space_group": "R-3m", "property": "Bader charges", "method": {"name": "r²SCAN, with Bader's analysis of the density", "program": "our DFT code", "known_error": "In our tests on over 100 crystals, our DFT code's and VASP's mean charges of an element differed by 0.01 e in the median, and by about 0.3 e at most, in perchlorates, where our DFT code's match a calculation with all the electrons."}, "notes": ["A Bader charge is not an oxidation state: in a salt it's usually smaller, and in an alloy it also counts how the atoms share the space.", "Our own script averages the atoms' charges, and gives any maximum of the density on a bond between two like atoms of a non-metal or metalloid to those atoms.", "Electrons between the atoms, as in an electride, count as an atom's unless the density has a maximum there.", "The values leave out spin–orbit coupling.", "The remaining notes are on the crystal's structure and ground state.", "r²SCAN puts the magnetic metals Cr, Fe and Co too low in energy beside many of their compounds, so one that has been made can seem unstable, most of all where that element is among its competing phases.", "r²SCAN can give a metal moments that are too large, or that the real one lacks, and can choose the wrong order."], "caution": "The crystal's structure or ground state is in some doubt; see the notes after the results.", "values": {"mean_charges_e": {"W": 0.15, "Mn": 0.01, "Fe": -0.32}, "mean_basin_volumes_Å3": {"W": 16.4, "Mn": 10.9, "Fe": 11.5}}, "structure": {"cell": {"a": 4.79, "c": 11.621}, "sites": [["W", "6c", 0, 0, 0.3751], ["Mn", "9d", 0.5, 0, 0.5], ["Fe", "3a", 0, 0, 0]], "relaxed_in": "r²SCAN", "starting_structure": "a calculated one from the Alexandria database"}, "ground_state": {"method": "r²SCAN", "program": "our DFT code", "energy_above_hull_meV_per_atom": 142, "magnetic_order": "antiferromagnetic"}, "notes_on_the_results": {"notes": ["The remaining notes are on the crystal's structure and ground state.", "Another structure of this formula, one from OQMD in space group P6_3/mmc, lies 25 meV per atom below the crystal.", "In its magnetic order, a distortion strains the crystal by up to 0.6% and shifts atoms by up to 0.06 Å, which is averaged out in the structure that is given."]}, "run_times": {"this_property": ["Our DFT code, r²SCAN single point with Bader charges (12 atoms, 605 k-points, spin-polarised): 51 s on 16 vCPUs (AMD EPYC)."]}}